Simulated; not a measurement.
{"title": "The resistivity that dilute Br adds to Ir", "method": "Plane-wave PAW DFT in our DFT code, at 570 eV with a Fermi–Dirac smearing of 0.1 eV. In a small cell of 64 sites, r²SCAN relaxed each defect from one or more shaken starts with no symmetry, and the lowest end was searched for lower electronic and magnetic states in each functional but LAK, which is run without spin, and only where r²SCAN finds no moment. A moment that gains under 0.01 eV is dropped. That form, and up to two within 0.2 eV of it, were then relaxed with their symmetry held in a large cell of 216 sites at the crystal's own lattice, which chose between them. The resistivity is that of a lone defect in the infinite metal, to all orders in the large cell's self-consistent potential (on 4×4×4 k-points), and is averaged over its equivalent sites and orientations. One at.% is one defect for each 100 of the crystal's atoms. PBEsol, RPBE and LAK take the same structure, scaled to their own volume of the crystal. It's the cold, dilute limit, with no phonons, clusters or Kondo effect, and with no spin–orbit coupling unless that is named.", "our tests": "In our r²SCAN tests on about ten symmetric defects in six good metals, a denser mesh or a smearing of 0.04 eV changed the resistivity by at most 2%, and a cell of half the size by at most 4% (or 5% for one very weak scatterer). On 28 impurities' places, about twice as many fresh starts of the same kinds found nothing lower by more than about 0.01 eV, but other kinds of start often did. The functionals' spread is no bound on the error. Where H, B, C, N, O, F, P, S, Cl or Ar stands for a host atom, it was also searched from farther off that site. That found a lower form or pair at about one site in five, as their records say. Other guests had that search only in a few roomy hosts. About 600 of the searched sites also had a wider search in VASP, which led to a still lower form or pair at about 4% of them, so some of the rest probably have one too.", "lab check": "This method passed its lab check on elemental metals. The main method differed from the measured residual resistivities of 67 solutes and vacancies, in 12 elemental metals, by 30% on average, where our limit for passing is 35%. The 6 vacancies were off by a factor of 1.6 on average (5 too high), and the 12 solutes in cobalt by a factor of 1.6 on average (11 too low). The worst was a magnetic solute, too low by a factor of 4.9 in r²SCAN, but within a quarter in three other functionals. The main method differed from 6 less certain values, among them Ru's only two, by a factor of 2.3 on average. We found no measurement for Rh, Ir or a compound.", "host": {"formula": "Ir", "structure": "fcc", "space group": "Fm-3m (225)", "a, b and c in r²SCAN, Å": [3.846, 3.846, 3.846]}, "defects": [{"defect": "Br on the Ir site", "the added resistivity in the dilute limit, in µΩ·cm per at.%, as a mean over directions": {"r²SCAN": 5.31, "PBEsol": 5.24, "RPBE": 5.3, "LAK": 5.48}, "the methods' range, as % of their mean": 5, "that resistivity from the small cell, in r²SCAN": {"relaxed": 5.41, "with the host's atoms left on their sites": 5.03, "relaxed, with spin–orbit coupling": 6.16}, "the relaxed defect, in r²SCAN": {"nearest atoms' distances from it, Å (and those of their sites in the perfect crystal)": ["4 Ir at 2.56 (2.49)", "4 Ir at 2.80 (2.74)", "4 Ir at 3.01 (2.96)"], "largest move of a host atom, Å": 0.07, "distance from the site's middle, Å": 0.33, "swelling of the crystal at a fixed number of sites, Å³, from the stress": 5.6, "Bader charge, e": 0.0}, "search": {"starts": 1}}], "series": ["The resistivity of Br in place of an atom in conductors for wiring", "The resistivity of foreign atoms on the Ir site of Ir"], "structures, in r²SCAN": {"crystal": {"primitive vectors, Å": [[0.0, 1.9228, 1.9228], [1.9228, 0.0, 1.9228], [1.9228, 1.9228, 0.0]], "atoms, Å": ["Ir 0 0 0"], "supercell, in primitive vectors": [[6, 0, 0], [0, 6, 0], [0, 0, 6]]}, "Br on the Ir site": {"place in the crystal, Å": [0.0, 0.0, 0.0], "nearest atoms, from there": ["Br 0 0.333 0", "Ir -1.946 -1.957 0", "Ir 0 -1.957 1.946", "Ir 0 -1.957 -1.946", "Ir 1.946 -1.957 0", "Ir 1.961 -0.023 1.961", "Ir -1.961 -0.023 -1.961", "Ir -1.961 -0.023 1.961", "Ir 1.961 -0.023 -1.961", "Ir 1.978 1.965 0", "Ir 0 1.965 -1.978", "Ir 0 1.965 1.978", "Ir -1.978 1.965 0", "Ir 0 -3.824 0", "Ir 0 -0.011 3.83", "Ir -3.83 -0.011 0", "Ir 3.83 -0.011 0", "Ir 0 -0.011 -3.83", "Ir 0 3.85 0"]}}, "run_times": ["r²SCAN relaxation of the perfect crystal in our DFT code (1 atoms): 4 s on 8 vCPUs (AMD EPYC).", "r²SCAN relaxations from several starts, without symmetry, in our DFT code (64 atoms): 1,359 s on 16 vCPUs (Intel Xeon).", "r²SCAN search for lower electronic states in our DFT code (64 atoms): 1,070 s on 16 vCPUs (Intel Xeon 6975P-C).", "PBEsol stresses of the perfect crystal, for its volume, in our DFT code (1 atoms): 7 s on 8 vCPUs (AMD EPYC).", "PBEsol search for lower electronic states in our DFT code (64 atoms): 925 s on 16 vCPUs (Intel Xeon).", "RPBE stresses of the perfect crystal, for its volume, in our DFT code (1 atoms): 7 s on 8 vCPUs (AMD EPYC).", "RPBE search for lower electronic states in our DFT code (64 atoms): 173 s on 16 vCPUs (AMD EPYC).", "r²SCAN relaxation in our DFT code (216 atoms): 483 s on 16 vCPUs (AMD EPYC 9R45).", "r²SCAN residual resistivity in our DFT code, in which at least one calculation stopped for want of memory: 347 s on 16 vCPUs (AMD EPYC 9R45).", "r²SCAN residual resistivity in our DFT code (216 atoms): 44 s on one H100.", "PBEsol residual resistivity in our DFT code, in which at least one calculation stopped for want of memory: 515 s on 16 vCPUs (AMD EPYC).", "PBEsol residual resistivity in our DFT code (216 atoms): 31 s on one H100.", "RPBE residual resistivity in our DFT code, in which at least one calculation stopped for want of memory: 297 s on 16 vCPUs (AMD EPYC).", "RPBE residual resistivity in our DFT code (216 atoms): 32 s on one H100.", "LAK stresses of the perfect crystal, for its volume, in our DFT code (1 atoms): 8 s on 8 vCPUs (AMD EPYC).", "LAK residual resistivity in our DFT code, in which at least one calculation stopped for want of memory: 191 s on 16 vCPUs (AMD EPYC).", "LAK residual resistivity in our DFT code (216 atoms): 41 s on one H100.", "r²SCAN residual resistivity in our DFT code, 2 runs (64 atoms): 109 to 132 s each on 16 vCPUs (AMD EPYC 9755, Intel Xeon).", "r²SCAN+SOC residual resistivity in our DFT code (64 atoms): 379 s on 16 vCPUs (AMD EPYC 9R45).", "r²SCAN single point on the perfect supercell in our DFT code, 2 runs (64 to 216 atoms): 8 to 52 s each on 16 vCPUs (AMD EPYC).", "PBEsol single point on the perfect supercell in our DFT code (216 atoms): 41 s on 16 vCPUs (AMD EPYC).", "RPBE single point on the perfect supercell in our DFT code (216 atoms): 55 s on 16 vCPUs (AMD EPYC).", "r²SCAN stresses of the perfect crystal, for its volume, in our DFT code (1 atoms): 6 s on 8 vCPUs (AMD EPYC)."]}